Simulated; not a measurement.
{"material": "amorphous Al₀.₆Ga₀.₄O₁.₅ on SiGe₃", "family": "amorphous insulators on silicon, germanium and other cubic channels", "design": {"channel": "SiGe3", "host": "Al", "guest": "Ga", "share": 0.4, "nitrogen": 0}, "what": "band alignment of amorphous Al₀.₆Ga₀.₄O₁.₅ and SiGe₃(001), as the mean of 10 stacks", "method": "A stack is periodic, with two abrupt interfaces on SiGe₃(001), and has no native oxide, interlayer, hydrogen or fixed charge. The insulator has just enough extra anions to take the electrons of the faces' cut bonds. The channel is an unstrained, ordered cell of eight atoms, and not a random alloy. The insulator was melted and quenched between the faces by the learned potential PET-MAD, with every mass set to 25 u, under restraints that keep the channel whole, its back bonds free of anions, the anions apart and the film unpolarised. Then r²SCAN relaxed it for up to about eight steps at one k-point, with the channel's inner planes held, and lined up the two sides by the potentials at their atoms. The insulator's edges are medians over 6 cells of the glass alone, which PET-MAD quenched and r²SCAN relaxed. They are from PBE0 with 1/ε∞ of exact exchange, in one snapshot of PET-MAD's zero-point and 300 K vibrations. The channel's edges are HSE06's at r²SCAN's lattice, with the valence edge raised as spin–orbit coupling raises r²SCAN's. The code is our DFT code, but for the channel's lattice and spin–orbit shift and the glass's ε∞, which are VASP's. The optical permittivity is from r²SCAN in VASP.", "check_against_measurements": {"summary": "This method failed its check, against internal photoemission from one group on 12 channels and photoemission from seven groups on silicon. Between channels, a change in the insulator's conduction edge over the channel's valence edge was 0.68 eV off (root mean square), where 0.5 was allowed and predicting no change gives 0.70. A change of insulator was 0.69 eV off for electrons, against 0.64, and 0.87 for holes, against 0.92. Without silica, both were about twice as far off as predicting no change. Against internal photoemission, the conduction edges of insulators other than silica lay 0.5 eV too low on silicon, on average, and 0.5 eV too high on germanium. Barriers for holes were 0.7 eV too high on average, and Al₂O₃'s and HfO₂'s on silicon 0.9 to 2.3 eV too high. Nine of the alloy channels weren't compared, SiGe among them. The channel's gap, which the barrier for electrons subtracts, is unchecked, as are the density, the permittivity and the bonds.", "properties": {}}, "caveats": ["The potential feels no long-range field, and it sets where the ions near the interface end up, and so the interface's dipole. Melting eight pairs again in r²SCAN moved their mean barriers by up to 0.7 eV, and the standard errors leave that out.", "A stack has a gap if r²SCAN gives it over 0.3 eV at its one k-point. The others are averaged in, and the mean is unsound if they are the majority.", "By our own rule, a cell is partly crystallised if its cations' strongest Bragg peak is over half a perfect crystal's. Glassy ones have 0.15 to 0.4 of it, and some lie between.", "The hybrid's gaps of these glasses can miss those of real films by about 2 eV either way. Silica's is 9.9 eV against a measured 8.9 (Afanas'ev and Stesmans, 2000)."], "percent_of_stacks_with_a_gap": 90.0, "channel_gap_ev": 0.817, "values": {"electron_barrier_ev": 1.166, "hole_barrier_ev": 4.102, "insulator_gap_ev": 6.085, "density_g_cm3": 3.702, "optical_permittivity": 2.876}, "standard_errors_of_sampling": {"electron_barrier_ev": 0.125, "hole_barrier_ev": 0.129, "insulator_gap_ev": 0.097, "density_g_cm3": 0.055, "optical_permittivity": 0.036}, "standard_deviation_between_stacks_ev": 0.352, "with_the_glass_edges_from": {"r2scan": {"electron_barrier_ev": 0.271, "hole_barrier_ev": 2.263}, "hse06": {"electron_barrier_ev": 0.579, "hole_barrier_ev": 3.102}, "dielectric_dependent_pbe0_at_rest": {"electron_barrier_ev": 1.27, "hole_barrier_ev": 4.163}}, "partly_crystallised_but_counted_with_the_rest": {"stacks": "0 of 10", "cells_of_the_glass": "0 of 6"}, "definitions": "The barrier for holes is the channel's valence edge less the insulator's, and that for electrons is the insulator's conduction edge less the channel's. By our own rule, the glass's valence edge passes over one filled level for every 20 anions, which in oxides usually puts it 0.2 to 0.7 eV under the highest, and with nitrogen can put it further. Its conduction edge passes over up to as many empty levels that are spread over fewer than ten atoms.", "run_times": ["r²SCAN and HSE06 on the channel's crystal in our DFT code (8 atoms): 227 s on 16 vCPUs (AMD EPYC).", "melt, quench and vibrations of the glass with PET-MAD, 6 runs (125 atoms): 2,132 to 4,314 s each on 4 vCPUs (AMD EPYC).", "r²SCAN relaxation of the glass in our DFT code, 6 runs (125 atoms): 94 to 353 s each on 16 vCPUs (AMD EPYC, Intel Xeon).", "levels of the glass in our DFT code, once with HSE06 and twice with dielectric-dependent PBE0, 6 runs (125 atoms): 272 to 484 s each on 16 vCPUs (AMD EPYC, Intel Xeon).", "melt and quench of the insulator on the channel with PET-MAD, 10 runs (254 atoms): 808 to 1,592 s each on 16 vCPUs (AMD EPYC, Intel Xeon).", "r²SCAN relaxation of the stack in our DFT code, 10 runs (254 atoms): 238 to 955 s each on 16 vCPUs (AMD EPYC, Intel Xeon)."]}